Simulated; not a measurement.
{"formula": "NiRuRh2", "space_group": "Pmmm", "property": "band gap", "method": {"name": "HSE06, without phonons or spin–orbit coupling", "program": "dft", "known_error": "In our tests HSE06 closed several narrow gaps, of up to 0.3 eV, and an optical one of 0.75 eV. A zero can also be false where the real crystal has a lower symmetry."}, "notes": ["The remaining notes are on the crystal's structure and ground state.", "r²SCAN can give a metal moments that are too large, or that the real one lacks, and can choose the wrong order."], "values": {"band_gap_eV": 0.0}, "structure": {"cell": {"a": 2.663, "b": 3.703, "c": 5.248}, "sites": [["Ni", "1a", 0, 0, 0], ["Ru", "1c", 0, 0, 0.5], ["Rh", "2t", 0.5, 0.5, 0.2462]], "relaxed_in": "r²SCAN", "starting_structure": "a calculated one from the Alexandria database"}, "ground_state": {"method": "r²SCAN", "program": "dft", "energy_above_hull_meV_per_atom": 48, "band_gap_eV": 0.0, "magnetic_order": "antiferromagnetic"}, "run_times": {"this_property": ["HSE06 single point with band energies (8 atoms, 144 k-points, bands at 11 k-points, spin-polarised): 70 s on 16 vCPUs (AMD EPYC).", "HSE06 single point (8 atoms, 144 k-points, spin-polarised): 71 s on 16 vCPUs (AMD EPYC).", "Together these used 38 vCPU-minutes."]}}